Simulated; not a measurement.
{"capacitor": "A film of polar (Pca2₁) ZrO₂ (111), 6 cation planes thick, at the polar bulk's lattice, between N-ended WN(0001) electrodes", "model": "It's a periodic stack at 0 K, which starts as one domain with abrupt, coherent interfaces, though the search may move their outermost anions. One slab of the electrode joins the film's top to the next image's bottom, which shorts the capacitor. The cell's area is 45.7 Å², each plane has 4 of the film's cations, and the electrodes are strained onto it. Unless a change is named, the film starts stoichiometric, with each face ending in a whole plane of O, one for each outermost cation. Its polar axis is at about 55° to its normal. Polarisation is counted from the cubic fluorite's, with every O kept between its two planes of cations.", "method": "Plane-wave PAW DFT in VASP 6.6.1 at 520 eV, with 4 irreducible k-points, Gaussian smearing of 0.15 eV and no spin. For each face the learned potential PET-MAD proposed structures, from a basin-hopping search of the registry and the outermost atoms' places, at one orientation of the electrode. Where it found several low ones, they were ranked by three DFT steps each, in a film of 4 cation planes whose middle was held as in the bulk. The whole stack's atoms and its third cell vector were then relaxed in r²SCAN+rVV10, with PET-MAD proposing the steps. Every other method is a single point on that structure. A barrier is the distance from the Fermi level to the film's band edge, extrapolated to its outermost cations along the straight line of the electrostatic potential at its middle's atoms, whose slope is the field. In a polar (001) fluorite that line is fitted with a tail from each face, which falls to 31% a plane, so its field is the one that the middle would have without the faces' distortions. r²SCAN+rVV10's edges are those of a crystal that repeats the film's middle, on a Γ-centred mesh and without spin–orbit coupling. Each other method's edges are those, moved by its difference from r²SCAN+rVV10 in the bulk. r²SCAN+rVV10, PBEsol, LDA and RPBE, whose gaps are too small, are each self-consistent in the whole stack, as is TASK, whose gap is wider. The values with HSE06's edges keep r²SCAN+rVV10's potential and Fermi level in the stack. The polarisation is the Berry phase of the crystal that repeats the middle, and the displacement field adds the electrons' response to the film's field, by PBEsol's optical permittivity. A layer's offset is null where it lacks a fifth or more of the bulk's anions. A contact is a pair within 1.2 times the sum of its covalent radii, and isn't a bond where anions lie between two metals.", "known_errors": "These ideal interfaces miss our marks against measured ones, which are rough, oxidised and full of defects. Our 52 barriers with HSE06's edges are a mean of 0.6 eV (28%) off, counting three that we couldn't calculate as wholly wrong, and their changes between electrodes 0.47 eV (94%), with 71% of signs right. In GaN the Fermi level always came out too near the valence band, by up to 1.2 eV. In our own tests, HSE06 in the whole stack differed from its edges alone by a mean of 0.15 eV, and by up to 0.7 (25%). An electrode twice as thick moved two stacks' barriers by up to 0.07 eV (3%), and Quantum ESPRESSO matched VASP's PBEsol barriers to a mean of 0.01 eV (under 1%). The barriers' changes on switching also miss our mark. Eight are a mean of 0.7 eV (130%) from measured ones, which is worse than guessing no change. SrRuO₃'s screening length on BaTiO₃ is 2.1 and 3.4 times two measured ones. An electrode twice as thick moved two stacks' changes by 0.05 eV (14 and 10%). Faces of nearly the same energy can have very different barriers, and the search can miss a lower one. Between HfO₂, Hf₀.₅Zr₀.₅O₂ and ZrO₂ on one electrode, beyond the usual shift between those films, 30% of the barriers differed by over 0.25 eV (14% of their mean), and the worst by 2.5 eV, which can reverse the change on switching. So such a difference may come from the face that was found, and not from the film or electrode.", "numerical_checks": "The relaxation took 14 DFT points, and left a largest force of 0.035 eV/Å. A single point with spin ended with no moment over 0.05 µB. A finer k-mesh moves PBEsol's barriers by up to 0.011 eV (0.3% of its gap), and the voltage across the film from -0.810 to -0.830 V (by 2%).", "doubts": ["Some of these results are doubtful; see the notes after them."], "the_film's_bulk": {"lattice": "stress-free", "atoms_in_its_cell": 12, "that_cell's_r²SCAN+rVV10_edges_A": [5.269, 5.059, 5.081], "angles_deg": [90.0, 90.0, 90.0], "gaps_eV": {"r²SCAN+rVV10": 4.39, "PBEsol": 3.83, "LDA": 3.79, "RPBE": 3.93, "TASK": 5.1, "HSE06": 5.53}, "the_polar_phase's_r²SCAN+rVV10_polarisation_across_the_film_uC_per_cm2": 31.7, "its_PBEsol_optical_permittivity": 5.53}, "the_electrodes": {"crystal": "NiAs-type WN", "face": "N-ended WN(0001)", "r²SCAN+rVV10_bulk_a_b_c_A": [2.826, 2.826, 5.783], "principal_strains_to_fit_the_film_percent": [-1.6, -4.1], "atomic_planes": 7, "atoms_in_its_first_plane": {"N": 7}}, "on_switching": {"about": "The downward state is the upward one inverted. Each polarity has its own lowest interfaces, so these include any change in their bonding or registry, which a real electrode may not follow. The effective screening length is ε₀ times the barrier's change over the displacement field's, and is negative where that bonding outweighs the imperfect screening.", "either_electrode": {"electron_barrier_with_the_polarisation_pointing_away_less_towards_it_eV": {"r²SCAN+rVV10": 0.92, "PBEsol": 0.81, "LDA": 0.79, "RPBE": 0.84, "TASK": 1.05, "the_methods_agree_in_sign": "yes", "PBEsol_on_a_finer_k-mesh": 0.83}, "r²SCAN+rVV10_effective_screening_length_A": 0.293}}, "polarised_upwards": {"outcome": "It stays polar, with 53% of the bulk's polarisation across its middle.", "between_the_outermost_cation_planes_A": 14.84, "barriers_at_the_bottom_and_top_eV": {"HSE06's edges on r²SCAN+rVV10's line-up": {"for_electrons": [4.06, 3.15], "for_holes": [1.37, 2.29]}, "r²SCAN+rVV10": {"for_electrons": [3.65, 2.74], "for_holes": [0.64, 1.56]}, "PBEsol": {"for_electrons": [3.15, 2.34], "for_holes": [0.58, 1.39]}, "LDA": {"for_electrons": [3.11, 2.32], "for_holes": [0.58, 1.37]}, "RPBE": {"for_electrons": [3.23, 2.39], "for_holes": [0.6, 1.44]}, "TASK": {"for_electrons": [4.27, 3.22], "for_holes": [0.73, 1.78]}, "PBEsol_on_a_finer_k-mesh": {"for_electrons": [3.15, 2.32], "for_holes": [0.58, 1.41]}}, "upward_field_in_the_film_MV_per_cm": {"r²SCAN+rVV10": -6.2, "PBEsol": -5.5, "LDA": -5.3, "RPBE": -5.7, "TASK": -7.1}, "r²SCAN+rVV10_in_the_middle": {"upward_polarisation_of_its_structure_at_no_field_uC_per_cm2": 16.9, "upward_displacement_field_uC_per_cm2": 13.9, "strain_across_the_film_percent": 0.3}, "r²SCAN+rVV10_cation_planes_from_the_bottom": {"height_A": [0.0, 2.97, 5.95, 8.93, 11.9, 14.84], "cations'_offset_above_their_layer's_anions_A": [0.0, 0.09, 0.1, 0.11, 0.11, 0.19], "that_offset_in_the_bulk_A": [0.17, 0.17, 0.17, 0.17, 0.17, 0.17], "states_at_the_Fermi_level_per_eV_and_cation": [0.012, 0.0014, 7e-05, 1.4e-05, 0.00018, 0.0035], "cations'_mean_Bader_charge_e": [2.67, 2.68, 2.69, 2.68, 2.69, 2.65]}, "r²SCAN+rVV10_interfaces": {"bottom": {"outermost_cations_to_the_electrode's_first_plane_A": 2.62, "that_plane's_buckling_A": 0.12, "outermost_non-metals'_heights_beyond_those_cations_A": {"O": [0.39, 0.4, 0.54, 1.26]}, "contacts_from_the_film_to_the_electrode": [{"pair": "O–N", "per_nm2": 2.2, "shortest_and_mean_A": [1.32, 1.32]}, {"pair": "Zr–N", "per_nm2": 4.4, "shortest_and_mean_A": [2.46, 2.57]}, {"pair": "Zr–W", "per_nm2": 4.4, "shortest_and_mean_A": [3.75, 3.84]}], "Bader_charge_of_the_electrode's_nearer_half_e_per_nm2": -1.73, "outermost_non-metals'_mean_Bader_charges_e": {"O": -1.12}, "search": "PET-MAD relaxed 192 structures, and DFT tried 2. In J/m² over the chosen one they had 0.00, 0.43 in r²SCAN+rVV10, roughly, and 0.00, 0.20 on PET-MAD."}, "top": {"outermost_cations_to_the_electrode's_first_plane_A": 2.25, "that_plane's_buckling_A": 0.14, "outermost_non-metals'_heights_beyond_those_cations_A": {"O": [-0.2, 0.04, 0.94, 0.98]}, "contacts_from_the_film_to_the_electrode": [{"pair": "O–N", "per_nm2": 4.4, "shortest_and_mean_A": [1.36, 1.36]}, {"pair": "Zr–N", "per_nm2": 10.9, "shortest_and_mean_A": [2.32, 2.45]}, {"pair": "Zr–W", "per_nm2": 15.3, "shortest_and_mean_A": [3.52, 3.76]}], "the_film_is_reconstructed_here": "Its atoms under the outermost cations lie up to 0.7 Å from the bulk's sites.", "Bader_charge_of_the_electrode's_nearer_half_e_per_nm2": -3.03, "outermost_non-metals'_mean_Bader_charges_e": {"O": -1.07}, "search": "PET-MAD relaxed 192 structures, and DFT tried 4. In J/m² over the chosen one they had 0.20, 0.00, 0.06, 0.46 in r²SCAN+rVV10, roughly, and -0.14, 0.00, 0.03, 0.11 on PET-MAD."}}, "r²SCAN+rVV10_structure": {"formula": "O48Zr24N28W21", "cell_A": [[-3.504, 6.256, 0.0], [-7.305, 0.0, 0.0], [1.15, 1.583, 28.103]], "only_these_atoms_are_printed": "those from 0.7 Å inside the outermost cations' planes to 3.7 Å outside", "atoms_x_y_z_A": "N -5.07 2.40 -2.68; N -4.49 5.07 -2.66; N -7.66 1.49 -2.63; N -9.15 5.96 -2.63; N -2.42 3.29 -2.62; N -7.13 4.19 -2.58; N -3.04 0.60 -2.56; O -7.12 4.18 -1.26; O -5.40 1.69 -0.54; O -3.17 4.83 -0.40; O -1.41 1.81 -0.39; Zr -7.12 0.59 -0.17; Zr -3.38 0.76 -0.13; O -5.42 5.71 0.10; Zr -5.07 3.74 0.13; Zr -8.85 3.76 0.18; O -3.40 2.62 0.69; O -1.22 0.01 14.24; O -8.34 4.12 14.64; Zr -1.23 2.09 14.78; Zr -6.63 5.20 14.85; Zr -4.82 2.00 14.86; Zr -3.13 4.87 14.88; O -5.01 4.00 14.88; O -5.62 0.13 15.78; O -2.98 0.97 15.82; N -7.63 1.85 17.03; N -2.39 3.64 17.04; N -7.01 4.59 17.05; N -4.36 5.45 17.07; N -4.96 2.68 17.09; N -5.58 0.08 17.14; N -2.93 0.96 17.18; W -8.09 3.36 18.30; W -5.46 4.24 18.32; W -10.15 5.13 18.37; W -6.07 1.58 18.38; W -1.35 0.67 18.38; W -3.42 2.47 18.39; W -7.51 6.02 18.41"}}, "notes_on_the_results": {"doubts": ["In this stack, the bottom electrode's plane 1, counted from the film, slid over the next by 1.6 Å, out of its crystal's stacking.", "In this stack, the top electrode's plane 1, counted from the film, slid over the next by 1.6 Å, out of its crystal's stacking."]}, "run_times": ["r²SCAN+rVV10 relaxation of the film's bulk crystal in VASP (12 atoms): 715 s on 32 vCPUs (AMD EPYC).", "r²SCAN+rVV10, PBEsol, LDA, RPBE, TASK band edges of the film's bulk crystal in VASP (12 atoms): 106 s on 32 vCPUs (AMD EPYC).", "HSE06 band edges of the film's bulk crystal in VASP (12 atoms): 2,530 s on 32 vCPUs (AMD EPYC).", "r²SCAN+rVV10 Berry phases and PBEsol optical permittivity of the film's bulk crystal in VASP (12 atoms): 964 s on 32 vCPUs (AMD EPYC).", "r²SCAN+rVV10 relaxation of an electrode's bulk crystal in VASP (4 atoms): 289 s on 16 vCPUs (Intel Xeon).", "search for an interface's structure with the learned potential PET-MAD, 2 runs (85 atoms): 369 to 548 s each on 32 vCPUs (AMD EPYC, Intel Xeon).", "first relaxation of a capacitor with the learned potential PET-MAD, 6 runs (97 to 121 atoms): 20 to 25 s each on 8 vCPUs (AMD EPYC, Intel Xeon).", "r²SCAN+rVV10 relaxation of a capacitor in VASP, with steps from PET-MAD, 7 runs (97 to 121 atoms): 1,082 to 3,361 s each on 32 vCPUs (AMD EPYC, Intel Xeon).", "r²SCAN+rVV10 single point of a capacitor in VASP, with Bader charges by critic2 (121 atoms): 584 s on 32 vCPUs (AMD EPYC).", "PBEsol, LDA, RPBE single points of a capacitor in VASP (121 atoms): 683 s on 32 vCPUs (AMD EPYC).", "PBEsol single point of a capacitor in VASP (121 atoms): 937 s on 32 vCPUs (AMD EPYC).", "r²SCAN+rVV10 single point of a capacitor with spin in VASP (121 atoms): 1,607 s on 32 vCPUs (AMD EPYC).", "TASK single point of a capacitor in VASP (121 atoms): 873 s on 32 vCPUs (Intel Xeon).", "r²SCAN+rVV10 band edges and Berry phase of a crystal that repeats the film's middle in VASP (12 atoms): 67 s on 32 vCPUs (Intel Xeon)."]}